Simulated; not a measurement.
{"title": "The residual resistivity of HfN (rock salt) with vacancies on sites of N, 2.9 for each 100 of all its sites, which is 6% of its N sites", "composition, at.%": {"Hf": 51.5, "N": 48.5}, "the perfect crystal": "HfN (rock salt), Fm-3m (225)", "series": ["The residual resistivity of HfN (rock salt) with vacancies on sites of N", "The residual resistivity of HfN (rock salt) with defects, about 3 for each 100 of all the crystal's sites", "The residual resistivity of nitrides with vacancies on sites of N, about 3 for each 100 of all the crystal's sites"], "method": "The Kubo–Greenwood formula, summed by our own script on the levels and velocities of plane-wave PAW DFT in VASP 6.6.1, in r²SCAN, PBEsol and LDA, all on structures that PBEsol relaxed at 520 eV on 2×2×2 k-points. Each method has one self-consistent run on each cell, on 8 other inequivalent k-points, at 400 eV, with a Gaussian smearing of 0.1 eV and the PBE PAW datasets N and Hf_pv. The runs have no spin, and no moments were tried. A periodic cell conducts perfectly by itself, so each one's conductivity, as a mean over directions, was summed with an added scattering rate η of 0.1 to 0.5 eV (a Lorentzian's half width), and fitted to 1/(ρ + aη) + cη. The result is the cells' mean ρ, and the extrapolation is our own. The atoms are at rest, so it leaves out phonons, as well as grain boundaries, surfaces, spin–orbit coupling and localisation beyond the cell.", "structures found by": "Three supercells of different shapes each had 104 Hf and 104 N sites. In each, 6 random N atoms were taken out. Each cell was shaken and relaxed on the learned potential PET-MAD, and PBEsol then relaxed its atoms and its cell. The disorder is frozen in, and wasn't annealed. We didn't calculate whether the crystal would hold so much, or would hold it in this form, so a real film may instead have other defects, clusters or a second phase.", "our tests": "We compared about 680 of our results with about 3 defects for each 100 sites, in PBEsol, with the dilute limit by another method and program, which they needn't match exactly. In hosts with ample carriers, about 530 defects with no spin gave a median of 0.99 times that limit, with four fifths between 0.78 and 1.22 times, and all between 0.3 and 2.5. Another 70 weak scatterers, whose limit is under 5 µΩ·cm, gave 0.8 to 2.3 times, and 34 that were run with spin 0.2 to 1.9. In semimetals and other hosts with few carriers, 46 gave 0.1 to 3.3 times. That leaves out the cases that we call unresolved and ten whose guests lay in another place, and no larger amount was compared. The functionals share these errors, so their spread is no bound on them.", "lab check": "This method narrowly passed its lab check on crystals. r²SCAN (or PBEsol, for three with moments) was off by a factor of 1.32 on average, where our limit for passing is 1.35, against the measured residual resistivities of 21 crystals with 2 to 26% of vacancies or solutes. It gave 0.6 to 1.3 times the measured value, but 3.5 times for one nitride whose perfect crystal is unstable. It put in the right order all ten pairs that differ only in amount, and whose measured values differ by over 20%. None had interstitials or exchanged atoms, and none was of NiAl, TiN, Ru, Mo, Rh or Ir.", "results": {"r²SCAN": {"the residual resistivity, in µΩ·cm": 30.4, "the same from each cell alone, µΩ·cm": [35.0, 26.7, 29.3], "the same from η of 0.2 to 0.6 eV, µΩ·cm": 32.9, "the same for the perfect crystal, which should give zero, µΩ·cm": 0.1, "states at the Fermi level, per eV and atom": 0.3, "the perfect crystal's states there": 0.28}, "PBEsol": {"the residual resistivity, in µΩ·cm": 29.7, "the same from each cell alone, µΩ·cm": [34.8, 25.8, 28.6], "the same from η of 0.2 to 0.6 eV, µΩ·cm": 32.4, "the same for the perfect crystal, which should give zero, µΩ·cm": 0.1, "states at the Fermi level, per eV and atom": 0.32, "the perfect crystal's states there": 0.29}, "LDA": {"the residual resistivity, in µΩ·cm": 29.7, "the same from each cell alone, µΩ·cm": [35.1, 25.6, 28.3], "the same from η of 0.2 to 0.6 eV, µΩ·cm": 32.3, "the same for the perfect crystal, which should give zero, µΩ·cm": 0.1, "states at the Fermi level, per eV and atom": 0.32, "the perfect crystal's states there": 0.29}}, "the methods' range, as % of their mean": 2, "the resistivity over the number of defects for each 100 of all the sites, µΩ·cm": {"r²SCAN": 11, "PBEsol": 10, "LDA": 10}, "each element's rough share of the states at the Fermi level within the atoms' spheres, in r²SCAN, %": {"Hf": 84, "N": 16}, "the relaxed cells, in PBEsol": {"density, g/cm³": 14.1, "the perfect crystal's density, g/cm³": 14.1, "swelling over the perfect crystal with as many sites, % by volume (unsure by 0.5 points or more)": 0.0, "the largest principal strain of any cell against the perfect crystal, at equal volumes, % (unsure by up to 2 points)": 0.2, "rms move of the atoms from their sites, Å": 0.02, "shortest and typical distance from an atom of the first element to the nearest of the second, Å": {"N–N": [3.14, 3.16], "N–Hf": [2.19, 2.23], "Hf–Hf": [3.1, 3.14]}}, "the first cell": {"vectors, Å": [[6.736, -8.984, 6.732], [-11.223, -6.73, 0.008], [4.501, -6.736, -11.228]], "atoms, Å": [["N", -2.25, -17.97, -4.48], ["N", -2.23, -8.97, -8.97], ["N", 6.73, -15.72, -2.23], ["N", 8.99, -13.47, -2.25], ["N", 0.01, -17.97, -2.23], ["N", 2.26, -11.22, -6.74], ["N", 4.49, -8.98, -6.73], ["N", -4.49, -13.48, -6.73], ["N", 2.26, -13.46, -4.5], ["N", 4.51, -11.23, -4.49], ["N", -4.48, -15.72, -4.48], ["N", 2.27, -15.72, -2.24], ["N", 4.5, -13.47, -2.25], ["N", 6.74, -11.22, -2.24], ["N", -2.25, -15.71, -2.23], ["N", -4.48, -8.97, -6.73], ["N", 4.5, -15.72, 0.0], ["N", 6.74, -13.47, -0.01], ["N", -2.24, -17.95, -0.01], ["N", 0.02, -8.97, -6.74], ["N", 2.25, -6.74, -6.74], ["N", -6.73, -11.22, -6.73], ["N", -2.25, -13.47, -4.48], ["N", 0.01, -11.21, -4.48], ["N", 2.26, -8.99, -4.49], ["N", 4.51, -6.74, -4.5], ["N", -4.48, -11.22, -4.49], ["N", 0.0, -13.47, -2.24], ["N", 2.26, -11.22, -2.25], ["N", 4.49, -8.99, -2.26], ["N", -4.47, -13.47, -2.26], ["N", -0.01, -15.73, 0.0], ["N", 4.5, -11.23, 0.0], ["N", -4.47, -15.73, 0.0], ["N", -4.47, -6.75, -4.48], ["N", 4.49, -13.48, 2.25], ["N", 6.73, -11.21, 2.24], ["N", -2.24, -15.71, 2.24], ["N", -2.25, -8.97, -4.48], ["N", -0.01, -6.75, -4.49], ["N", -6.71, -8.96, -4.5], ["N", -2.24, -11.23, -2.24], ["N", 0.01, -8.99, -2.25], ["N", 2.24, -6.74, -2.25], ["N", -6.72, -11.22, -2.24], ["N", -2.24, -13.47, 0.0], ["N", -0.01, -11.21, 0.0], ["N", 2.24, -8.99, 0.0], ["N", -4.47, -11.21, 0.01], ["N", -0.01, -13.48, 2.26], ["N", 2.26, -11.21, 2.26], ["N", 4.49, -8.99, 2.26], ["N", -4.47, -13.48, 2.26], ["N", -6.74, -6.73, -2.24], ["N", 2.24, -13.47, 4.5], ["N", 4.5, -11.23, 4.49], ["N", -4.48, -15.72, 4.48], ["N", -4.49, -8.98, -2.25], ["N", -2.24, -6.73, -2.25], ["N", 0.0, -4.49, -2.23], ["N", -8.97, -8.97, -2.23], ["N", -2.24, -8.97, 0.01], ["N", -0.01, -6.74, -0.01], ["N", 2.24, -4.48, 0.01], ["N", -6.73, -8.97, 0.01], ["N", -2.24, -11.23, 2.25], ["N", 0.01, -8.98, 2.25], ["N", 2.24, -6.75, 2.25], ["N", -6.74, -11.2, 2.26], ["N", -2.24, -13.48, 4.49], ["N", 0.0, -11.22, 4.48], ["N", 2.25, -8.98, 4.48], ["N", 4.5, -6.73, 4.49], ["N", 0.0, -17.97, -6.76], ["N", -6.73, -4.49, -0.01], ["N", 6.76, -17.96, -4.49], ["N", 8.98, -15.72, -4.5], ["N", 0.01, -20.22, -4.49], ["N", -4.48, -6.74, 0.01], ["N", -2.24, -4.49, 0.0], ["N", -0.01, -2.24, 0.0], ["N", -8.98, -6.74, 0.01], ["N", -4.49, -8.97, 2.25], ["N", -2.25, -6.74, 2.26], ["N", 0.01, -4.49, 2.24], ["N", -4.47, -15.71, -8.99], ["N", 2.27, -15.71, -6.75], ["N", 4.49, -13.48, -6.73], ["N", 6.74, -11.22, -6.75], ["N", -2.24, -15.72, -6.74], ["N", 4.52, -15.71, -4.49], ["N", 6.75, -13.48, -4.49], ["N", -2.24, -13.48, -8.98], ["N", 0.01, -11.22, -8.98], ["N", 2.25, -8.98, -8.98], ["N", 4.51, -6.74, -8.97], ["N", -4.48, -11.22, -8.98], ["N", 0.02, -13.48, -6.74], ["Hf", 6.75, -13.47, -6.74], ["Hf", 2.26, -20.24, -4.48], ["Hf", 4.54, -17.97, -4.48], ["Hf", 6.74, -15.72, -4.49], ["Hf", 9.0, -13.47, -4.5], ["Hf", -0.01, -13.45, -8.96], ["Hf", 2.25, -11.22, -8.99], ["Hf", 4.5, -8.99, -8.98], ["Hf", -2.22, -17.95, -6.72], ["Hf", 0.02, -15.72, -6.74], ["Hf", 2.23, -13.49, -6.72], ["Hf", 4.5, -11.23, -6.74], ["Hf", -0.02, -17.99, -4.48], ["Hf", 2.29, -15.69, -4.49], ["Hf", 4.49, -13.48, -4.48], ["Hf", 6.76, -11.23, -4.5], ["Hf", 0.02, -20.2, -2.25], ["Hf", 2.25, -17.96, -2.22], ["Hf", 4.48, -15.72, -2.25], ["Hf", 6.74, -13.47, -2.24], ["Hf", -4.47, -13.44, -8.97], ["Hf", -2.24, -11.22, -9.02], ["Hf", 0.0, -8.99, -8.97], ["Hf", 2.26, -6.74, -8.98], ["Hf", -4.47, -15.7, -6.73], ["Hf", -2.22, -13.51, -6.73], ["Hf", 0.04, -11.24, -6.74], ["Hf", 2.24, -8.97, -6.74], ["Hf", 4.49, -6.73, -6.73], ["Hf", -2.26, -15.7, -4.49], ["Hf", 0.0, -13.43, -4.49], ["Hf", 2.24, -11.23, -4.48], ["Hf", 4.5, -8.96, -4.49], ["Hf", -2.22, -17.95, -2.25], ["Hf", 0.03, -15.71, -2.22], ["Hf", 2.24, -13.49, -2.29], ["Hf", 4.49, -11.23, -2.23], ["Hf", 0.01, -17.96, -0.01], ["Hf", 2.24, -15.75, -0.01], ["Hf", 4.54, -13.47, -0.01], ["Hf", 6.74, -11.23, 0.01], ["Hf", -4.52, -11.23, -6.75], ["Hf", -2.23, -8.94, -6.74], ["Hf", 0.02, -6.73, -6.72], ["Hf", 2.25, -4.49, -6.76], ["Hf", -4.47, -13.46, -4.49], ["Hf", -2.23, -11.24, -4.46], ["Hf", -0.01, -8.98, -4.5], ["Hf", 2.25, -6.77, -4.48], ["Hf", -4.49, -15.7, -2.23], ["Hf", -2.22, -13.48, -2.26], ["Hf", 0.02, -11.25, -2.24], ["Hf", 2.26, -8.97, -2.23], ["Hf", 4.48, -6.73, -2.29], ["Hf", -2.24, -15.72, 0.0], ["Hf", -0.01, -13.47, 0.0], ["Hf", 2.25, -11.19, 0.0], ["Hf", 4.49, -9.02, 0.0], ["Hf", -2.24, -17.93, 2.26], ["Hf", 0.02, -15.71, 2.24], ["Hf", 2.24, -13.47, 2.27], ["Hf", 4.5, -11.23, 2.23], ["Hf", -6.7, -11.23, -4.47], ["Hf", -4.48, -8.98, -4.49], ["Hf", -2.24, -6.73, -4.49], ["Hf", -0.03, -4.49, -4.49], ["Hf", -4.5, -11.24, -2.23], ["Hf", -2.24, -8.97, -2.25], ["Hf", 0.02, -6.72, -2.26], ["Hf", 2.26, -4.5, -2.2], ["Hf", -4.47, -13.46, 0.0], ["Hf", -2.24, -11.22, 0.0], ["Hf", 0.01, -8.99, 0.0], ["Hf", 2.21, -6.73, -0.01], ["Hf", -4.5, -15.71, 2.23], ["Hf", -2.24, -13.46, 2.26], ["Hf", 0.02, -11.24, 2.25], ["Hf", 2.25, -8.98, 2.23], ["Hf", 4.49, -6.73, 2.27], ["Hf", -2.24, -15.72, 4.49], ["Hf", 0.0, -13.45, 4.49], ["Hf", 2.24, -11.23, 4.48], ["Hf", 4.5, -8.99, 4.49], ["Hf", -6.74, -9.0, -2.25], ["Hf", -4.49, -6.73, -2.25], ["Hf", -2.24, -4.49, -2.25], ["Hf", 0.02, -2.26, -2.26], ["Hf", -6.73, -11.2, -0.01], ["Hf", -4.49, -8.99, -0.01], ["Hf", -2.24, -6.73, 0.0], ["Hf", 0.01, -4.49, -0.01], ["Hf", -4.5, -11.24, 2.25], ["Hf", -2.25, -8.99, 2.26], ["Hf", 0.01, -6.73, 2.25], ["Hf", 2.26, -4.51, 2.24], ["Hf", -4.48, -13.45, 4.5], ["Hf", -2.25, -11.21, 4.49], ["Hf", -0.01, -8.99, 4.5], ["Hf", -8.98, -8.99, -0.01], ["Hf", -6.73, -6.72, 0.01], ["Hf", -4.5, -4.49, 0.02], ["Hf", -2.24, -2.25, 0.01], ["Hf", 0.01, -22.44, -4.48], ["Hf", -6.73, -8.98, 2.26]]}, "run_times": ["relaxations with the learned potential PET-MAD, and not DFT, 4 runs (202 to 208 atoms): 17 to 27 s each on 4 vCPUs (AMD EPYC, Intel Xeon).", "PBEsol relaxation, in VASP, 4 runs (202 to 208 atoms): 1,002 to 2,727 s each on 32 vCPUs (AMD EPYC, Intel Xeon).", "r²SCAN single point with optical matrix elements, in VASP, 6 runs (202 to 208 atoms): 1,180 to 2,567 s each on 32 vCPUs (AMD EPYC, Intel Xeon).", "PBEsol single point with optical matrix elements, in VASP, 6 runs (202 to 208 atoms): 1,221 to 2,529 s each on 32 vCPUs (AMD EPYC, Intel Xeon).", "LDA single point with optical matrix elements, in VASP, 6 runs (202 to 208 atoms): 1,172 to 2,700 s each on 32 vCPUs (AMD EPYC)."]}